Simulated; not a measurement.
{"formula": "RhPd4In5", "space_group": "P4/mmm", "property": "Bader charges", "method": {"name": "r²SCAN, with Bader's analysis of the density", "program": "our DFT code", "known_error": "In our tests on over 100 crystals, our DFT code's and VASP's mean charges of an element differed by 0.01 e in the median, and by about 0.3 e at most, in perchlorates, where our DFT code's match a calculation with all the electrons."}, "notes": ["Sites are numbered by element in the order of the structure's list, and are given only where an element's atoms differ by 0.05 e or more.", "A Bader charge is not an oxidation state: in a salt it's usually smaller, and in an alloy it also counts how the atoms share the space.", "Our own script averages the atoms' charges, and gives any maximum of the density on a bond between two like atoms of a non-metal or metalloid to those atoms.", "Electrons between the atoms, as in an electride, count as an atom's unless the density has a maximum there."], "caution": "The crystal's structure or ground state is in some doubt; see the notes after the results.", "structure": {"cell": {"a": 3.225, "c": 16.567}, "sites": [["Rh", "1a", 0, 0, 0], ["Pd", "2g", 0, 0, 0.1972], ["Pd", "2g", 0, 0, 0.3997], ["In", "1d", 0.5, 0.5, 0.5], ["In", "2h", 0.5, 0.5, 0.0972], ["In", "2h", 0.5, 0.5, 0.2986]], "relaxed_in": "r²SCAN", "starting_structure": "a calculated one from the Alexandria database"}, "values": {"mean_charges_e": {"Rh": -0.7, "Pd": -0.62, "In": 0.63}, "charges_of_unlike_sites_e": {"In1": 0.62, "In2": 0.66, "In3": 0.61}, "mean_basin_volumes_Å3": {"Rh": 18.4, "Pd": 18.4, "In": 16.0}}, "ground_state": {"method": "r²SCAN", "program": "our DFT code", "energy_above_hull_meV_per_atom": 13, "magnetic_order": "ferromagnetic", "kind_of_order_is_decided_in_this_method": false}, "notes_on_the_results": {"notes": ["The remaining notes are on the crystal's structure and ground state.", "The magnetic order is undecided, since the lowest states are too close to rank with confidence. DFT often gives a metal weak moments that the real one lacks, so this one's may not be real."]}, "run_times": {"this_property": ["Our DFT code, r²SCAN single point with Bader charges (10 atoms, 484 k-points, spin-polarised): 71 s on 4 vCPUs (AMD EPYC)."]}}